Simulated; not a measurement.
{"formula": "NaCeAu2P2", "space_group": "P-3m1", "property": "electric field gradients and quadrupole couplings", "method": {"name": "r²SCAN", "program": "dft", "known_error": "These runs use the DFT code's usual PAW data, as the ground state did."}, "notes": ["The gradients are for atoms at rest. Vzz is the tensor's principal value of largest size. A coupling is the size of eQVzz/h, for the isotope's tabulated quadrupole moment Q (Stone, IAEA, INDC(NDS)-0833, 2021).", "Spin–orbit coupling is left out, which can move the gradients at and beside Ce and Au. In our tests it moved some heavy elements' by next to nothing, and Bi's in Bi₂Se₃ by over half.", "The gradients are those of the magnetic state, whose order, uneven filling of the orbitals or slight distortion can give a site a gradient or an asymmetry that the structure's symmetry forbids. Where it makes a site's atoms differ, the largest is given. An NQR line leaves out the hyperfine field of that order, which would split it.", "The remaining notes are on the crystal's structure and ground state.", "r²SCAN leaves the 4f electron of trivalent Ce at the Fermi level, which can make an insulator a metal. A partly filled 4f shell has several states in r²SCAN, and a calculation can end in one that is up to 0.1 eV per atom above the lowest.", "r²SCAN can give a metal moments that are too large, or that the real one lacks, and can choose the wrong order."], "caution": "Some of these results are doubtful; see the notes after them.", "values": {"sites": {"Na": {"Vzz_1e21_V_per_m2": -0.2, "asymmetry": 0.0, "isotope": "23Na", "quadrupole_coupling_size_MHz": 0.498, "highest_NQR_line_MHz": 0.249}, "Ce": {"Vzz_1e21_V_per_m2": null}, "Au": {"Vzz_1e21_V_per_m2": 51.0, "asymmetry": 0.0, "Vzz_axis": "along c", "isotope": "197Au", "quadrupole_coupling_size_MHz": 675, "highest_NQR_line_MHz": 337}, "P": {"Vzz_1e21_V_per_m2": -4.74, "asymmetry": 0.0}}}, "structure": {"cell": {"a": 4.27, "c": 8.021}, "sites": [["Na", "1a", 0, 0, 0], ["Ce", "1b", 0, 0, 0.5], ["Au", "2d", "1/3", "2/3", 0.2409], ["P", "2d", "1/3", "2/3", 0.7306]], "relaxed_in": "r²SCAN", "starting_structure": "a calculated one, made by putting other elements into a structure from the Materials Project or the Crystallography Open Database and relaxing it with the learned potential PET-OMat"}, "ground_state": {"method": "r²SCAN", "program": "dft", "energy_above_hull_meV_per_atom": null, "magnetic_order": "ferromagnetic", "kind_of_order_is_decided_in_this_method": false}, "notes_on_the_results": {"notes": ["In 10²¹ V/m², Vzz comes out as +2.98 (asymmetry 0.00) at Ce. That isn't given as a value, since the f shell may be partly filled, and this calculation can't be relied on for which of its orbitals are filled.", "By Löwdin's projections in the DFT code, Au's d orbitals hold 9.63 electrons, and dxy + dx²−y² − (dxz + dyz)/2 − dz² is −0.07, with z along the axis of Vzz. These counts move charge from anions to cations, so they compare only between sites with like neighbours, and to about 0.03 electron. A positive imbalance makes Vzz more positive, but uneven p orbitals, which aren't counted, often outweigh it.", "The gradient at Au is less sure than the known error says. Those of linear gold(I) were 11 to 38% too small, and those of square-planar gold(III) up to 1.9 mm/s off, most of all where the measured one is near zero.", "At Na and P, a coarser mesh of k-points may change the gradient by up to a quarter, or by 0.04 × 10²¹ V/m² where it is small.", "The remaining notes are on the crystal's structure and ground state.", "The magnetic order is undecided, since the lowest states are too close to rank with confidence.", "We don't give the energy above the hull, which is in doubt."]}, "run_times": {"this_property": ["r²SCAN single point with electric field gradients, 3 runs (6 atoms, 3,630 k-points, spin-polarised): 60 to 95 s each on 16 vCPUs (Intel Xeon), summing to 4.1 min.", "r²SCAN search for the lowest filling of the orbitals with electric field gradients (6 atoms, 3,630 k-points, spin-polarised): 1.9 min on 16 vCPUs (Intel Xeon).", "r²SCAN single point with electric field gradients on a coarser k-mesh as a check, 3 runs (6 atoms, 1,800 k-points, spin-polarised): 73 s to 5.1 min each on 4 vCPUs (Intel Xeon), summing to 8.1 min.", "r²SCAN search for the lowest filling of the orbitals with electric field gradients on a coarser k-mesh as a check (6 atoms, 1,800 k-points, spin-polarised): 2.5 min on 4 vCPUs (Intel Xeon).", "r²SCAN single point (6 atoms, 864 k-points, spin-polarised): 2.4 min on 4 vCPUs (Intel Xeon).", "Together these used 2.4 vCPU-hours."]}}